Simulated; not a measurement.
{"formula": "NH4AsO2", "space_group": "P2_1/c", "property": "Seebeck coefficient against doping and temperature", "of": {"carriers": "electrons"}, "method": {"name": "Boltzmann equation at a constant relaxation time, on r²SCAN's bands with spin–orbit coupling and without rVV10", "program": "The DFT code and BoltzTraP2 26.3.1", "known_error": "In our only tests with gaps over 1 eV in r²SCAN, on three oxides and TiCoSb, whose gaps reach 2.2 eV, it fell short of all 14 measured coefficients, typically by a third. Our checks add no k-points between the lines that a note describes, so a value can occasionally be off by several times what they show, above all where many bands cross near an edge, as in a supercell."}, "notes": ["Each mass is that of one parabolic band with as many electrons and the same conductivity or Seebeck coefficient.", "While one sign of carrier conducts, the coefficient depends on how the relaxation time changes with energy, and not on its length. The second set of values has scattering in proportion to the density of states, which in doped crystals missed measurements by more, nearly always falling short, and sometimes had the wrong sign.", "Doping only moves the Fermi level in the static crystal's bands, which is crude at 10²¹ per cm³. Phonon drag and polarons are left out, and whether the crystal can be so doped or so heated isn't calculated.", "The remaining notes are on the crystal's structure and ground state.", "The gap in r²SCAN+rVV10 is typically 20 to 30% too narrow, by our tests."], "caution": "Some of these results are doubtful; see the notes after them.", "values": {"net_doping_per_cm3": [1e+18, 1e+19, 1e+20, 1e+21], "seebeck_coefficient_microvolt_per_K": {"300 K": [-630, -432, -241, -88], "600 K": [-726, -527, -331, -150], "900 K": [-776, -578, -380, -190]}, "seebeck_coefficient_with_scattering_by_density_of_states_microvolt_per_K": {"300 K": [-570, -373, -185, -44], "600 K": [-664, -466, -271, -100], "900 K": [-725, -527, -331, -152]}, "seebeck_coefficient_by_axis_microvolt_per_K": {"best conducting": {"300 K": [-623, -425, -234, -75], "600 K": [-705, -506, -310, -122], "900 K": [-746, -548, -350, -226]}, "second": {"300 K": [-665, -468, -275, -117], "600 K": [-770, -572, -375, -189], "900 K": [-817, -619, -421, -157]}, "third": {"300 K": [-576, -378, -182, -17], "600 K": [-647, -448, -251, -66], "900 K": [-695, -497, -299, -112]}}, "conductivity_over_relaxation_time_1e18_per_ohm_m_s": {"300 K": [0.023, 0.23, 2.2, 20], "600 K": [0.02, 0.2, 2.0, 18], "900 K": [0.017, 0.17, 1.7, 16]}, "conductivity_over_relaxation_time_by_axis_1e18_per_ohm_m_s": {"best conducting": {"300 K": [0.045, 0.45, 4.4, 36], "600 K": [0.035, 0.35, 3.5, 29], "900 K": [0.027, 0.27, 2.7, 24]}, "second": {"300 K": [0.018, 0.18, 1.8, 22], "600 K": [0.021, 0.21, 2.1, 23], "900 K": [0.023, 0.23, 2.3, 23]}, "third": {"300 K": [0.0053, 0.053, 0.47, 1.9], "600 K": [0.0027, 0.027, 0.25, 1.4], "900 K": [0.0016, 0.016, 0.15, 1.0]}}, "fermi_level_above_the_conduction_band_bottom_eV": {"300 K": [-0.12, -0.06, 0.0, 0.11], "600 K": [-0.31, -0.19, -0.07, 0.09], "900 K": [-0.52, -0.34, -0.16, 0.05]}, "conductivity_mass_in_electron_masses": {"300 K": [1.2, 1.2, 1.3, 1.4], "600 K": [1.4, 1.4, 1.4, 1.6], "900 K": [1.6, 1.6, 1.6, 1.8]}, "seebeck_mass_in_electron_masses": {"300 K": [2.9, 2.9, 2.9, 3.1], "600 K": [3.0, 3.0, 3.0, 3.0], "900 K": [3.0, 3.0, 3.0, 2.9]}, "highest_power_factor_over_relaxation_time_1e10_W_per_m_K2_s": {"300 K": 17, "600 K": 40, "900 K": 57}, "doping_at_that_power_factor_per_cm3": {"300 K": 5e+20, "600 K": 9e+20, "900 K": 1e+21}, "seebeck_coefficient_at_that_power_factor_microvolt_per_K": {"300 K": -130, "600 K": -158, "900 K": -190}, "gap_of_these_bands_eV": 4.08}, "structure": {"cell": {"a": 5.129, "b": 4.746, "c": 12.138, "beta": 87.51}, "sites": [["N", "4e", 0.2475, 0.2456, 0.4955], ["H", "4e", 0.0922, 0.251, 0.9433], ["H", "4e", 0.2395, 0.063, 0.5438], ["H", "4e", 0.2382, 0.0772, 0.0471], ["H", "4e", 0.422, 0.2502, 0.9493], ["As", "4e", 0.2835, 0.7236, 0.2491], ["O", "4e", 0.2346, 0.7428, 0.6099], ["O", "4e", 0.3823, 0.144, 0.7497]], "relaxed_in": "r²SCAN+rVV10", "starting_structure": "a measured one from the Crystallography Open Database"}, "ground_state": {"method": "r²SCAN+rVV10", "program": "dft", "energy_above_hull_meV_per_atom": 0, "magnetic_order": "none"}, "notes_on_the_results": {"notes": ["The bands have a gap of 4.08 eV, against a gap of 4.08 eV without spin–orbit coupling.", "The sums count the calculated bands' states within 1.2 eV of the band edges, with BoltzTraP2's limit on the Fermi function's argument (fd._FD_XMAX) set to 60. For the second set, our script finds the mean squared velocity at each energy in bins of 0.005 meV, on up to eight randomly shifted k-meshes.", "BoltzTraP2 interpolated the bands from 1,456 k-points that symmetry leaves distinct, and misses further points near the edges by about 1 meV. The crystal's lattice planes lie up to 12.1 Å apart, so each k-point near a band edge was put on a line of 16 across the zone, at right angles to those planes. As a check, the sums were repeated with lines of half as many, and with a Fourier series that is smoother from one line to the next, each time with other random shifts. That changes the given tables of Seebeck coefficients and conductivities by 1% or less, with a coefficient's size taken as at least 86 μV/K and at most 500.", "The values without an axis are for grains of all orientations side by side. In so low a symmetry the axes are the conductivity's principal ones, which are found anew at each doping and temperature. It can conduct under 5% as well along the third as it does at best, so the coefficient there is of little use.", "The highest power factor is sought among the dopings of 10¹⁷ to 10²¹ per cm³ that give the coefficient the carriers' own sign, and leave the Fermi level within 0.5 eV of the gap. At 900 K it is still rising at one of those limits.", "The remaining notes are on the crystal's structure and ground state.", "Its volume ends 6% smaller than in the measured structure from which it began. The calculation leaves out thermal and zero-point expansion."]}, "run_times": {"this_property": ["r²SCAN single point (32 atoms, 32 k-points): 10 s on 4 vCPUs (AMD EPYC).", "r²SCAN single point (32 atoms, 128 k-points): 13 s on 16 vCPUs (AMD EPYC).", "r²SCAN single point with band energies, 2 runs (32 atoms, 32 k-points): 7 s (bands at 27 k-points) and 9 s (bands at 84 k-points) on 16 vCPUs (AMD EPYC).", "r²SCAN+SOC single point with band energies, 3 runs (32 atoms, 32 k-points): from 12 s (bands at 46 k-points) to 77 s (bands at 177 k-points) on 16 vCPUs, summing to 2.2 min.", "r²SCAN+SOC single point with band energies, 5 runs (32 atoms, 32 k-points, bands at 212 k-points): 51 s to 3.1 min each on 16 vCPUs (Intel Xeon), summing to 10 min.", "BoltzTraP2, band interpolation and Boltzmann transport, 3 runs (32 atoms, 9 bands): from 15 s (735 irreducible k-points) to 33 s (1,456 irreducible k-points) on 4 vCPUs (AMD EPYC), summing to 78 s.", "Together these used 3.6 vCPU-hours."]}}